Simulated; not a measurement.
{"formula": "MgZr3N", "space_group": "Cmcm", "property": "electric field gradients and quadrupole couplings", "method": {"name": "r²SCAN", "program": "dft", "known_error": "In our tests on 74 crystals, 83 quadrupole couplings of various elements lay typically 10% from the measured ones, and within 25% four times in five, though small ones can be far off."}, "notes": ["The gradients are for atoms at rest. Vzz is the tensor's principal value of largest size. A coupling is the size of eQVzz/h, for the isotope's tabulated quadrupole moment Q (Stone, IAEA, INDC(NDS)-0833, 2021). A site's number counts its element's sites in the structure's order."], "caution": "Some of these results are doubtful; see the notes after them.", "values": {"sites": {"Mg": {"Vzz_1e21_V_per_m2": 1.61, "asymmetry": 0.11, "isotope": "25Mg", "quadrupole_coupling_size_MHz": 7.73, "highest_NQR_line_MHz": 2.31}, "Zr1": {"Vzz_1e21_V_per_m2": 12.0, "asymmetry": 0.14, "isotope": "91Zr", "quadrupole_coupling_size_MHz": 51.2, "highest_NQR_line_MHz": 15.3}, "Zr2": {"Vzz_1e21_V_per_m2": 10.5, "asymmetry": 0.18, "isotope": "91Zr", "quadrupole_coupling_size_MHz": 44.8, "highest_NQR_line_MHz": 13.4}, "N": {"Vzz_1e21_V_per_m2": 0.69, "asymmetry": 0.18, "Vzz_axis": "at 75° to its shortest bond (to Zr)", "isotope": "14N", "quadrupole_coupling_size_MHz": 0.342, "highest_NQR_line_MHz": 0.272}}}, "structure": {"cell": {"a": 3.32, "b": 12.199, "c": 9.229}, "sites": [["Mg", "4c", 0, 0.2565, 0.25], ["Zr", "4c", 0, 0.9697, 0.25], ["Zr", "8f", 0, 0.3805, 0.5338], ["N", "4a", 0, 0, 0]], "relaxed_in": "r²SCAN", "starting_structure": "a calculated one from the Alexandria database"}, "ground_state": {"method": "r²SCAN", "program": "dft", "energy_above_hull_meV_per_atom": 33, "magnetic_order": "none"}, "notes_on_the_results": {"notes": ["By Löwdin's projections, N's p orbital along the axis of Vzz holds 1.39 electrons, and the two across it 1.40 each on average. These counts move charge from anions to cations, so they compare only between sites with like neighbours, and to about 0.03 electron. In our tests an imbalance of under 0.2 electron followed the gradient poorly.", "At Mg, Zr1 and Zr2, a coarser mesh of k-points may change the gradient by up to a quarter, or by 0.04 × 10²¹ V/m² where it is small."]}, "run_times": {"this_property": ["r²SCAN single point with electric field gradients, 2 runs (10 atoms): 16 s (1,152 k-points) and 22 s (2,240 k-points) on 16 vCPUs (AMD EPYC).", "r²SCAN single point (10 atoms, 450 k-points): 28 s on 4 vCPUs (AMD EPYC).", "Together these used 12 vCPU-minutes."]}}